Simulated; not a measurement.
{"formula": "Cu2Au3Al2", "space_group": "C2/m", "property": "plasma frequency and Fermi velocity", "method": {"name": "r²SCAN", "program": "The DFT code and BoltzTraP2 26.3.1", "known_error": "In our tests on 28 metals, its plasma frequencies missed the measured ones by 13% in the median and were mostly too high, most of all in the magnets Fe and FeSn, at 1.7 and 2.6 times the measured."}, "notes": ["BoltzTraP2 interpolated the bands from 1594 irreducible k-points. The sums over the Fermi surface are at 300 K, without spin–orbit coupling. The plasma frequency is Drude's, unscreened. All electrons are taken to have one mean free path λ, which isn't calculated. Correlations that make electrons heavier are left out."], "caution": "The crystal's structure or ground state is in some doubt; see the notes after the results.", "structure": {"cell": {"a": 11.289, "b": 2.961, "c": 6.608, "beta": 105.72}, "sites": [["Cu", "4i", 0.119, 0, 0.4241], ["Au", "2a", 0, 0, 0], ["Au", "4i", 0.2694, 0, 0.8106], ["Al", "4i", 0.4279, 0, 0.2858]], "relaxed_in": "r²SCAN", "starting_structure": "a calculated one from the Alexandria database"}, "values": {"plasma_frequency_eV": 6.77, "rms_fermi_velocity_1e5_m_per_s": 10.0, "resistivity_times_mean_free_path_1e-16_ohm_m2": 11.5, "lowest_plasma_frequency_eV": 6.45, "highest_plasma_frequency_eV": 6.98, "resistivity_times_mean_free_path_along_best_axis_1e-16_ohm_m2": 10.5, "resistivity_times_mean_free_path_along_worst_axis_1e-16_ohm_m2": 12.4}, "ground_state": {"method": "r²SCAN", "program": "dft", "energy_above_hull_meV_per_atom": 81, "magnetic_order": "none"}, "notes_on_the_results": {"notes": ["The plasma frequency is 6.98 eV at 3° from a, 6.88 along b and 6.45 at 3° from the normal to the ab plane, with a root mean square of 6.77. On their own k-mesh, these sums have 0.27 states per eV and atom at the Fermi level.", "The resistivity times λ is 10.5 × 10⁻¹⁶ Ω m² along b, 11.7 at 7° from a and 12.4 at 7° from the normal to the ab plane, with a harmonic mean of 11.5.", "The remaining notes are on the crystal's structure and ground state.", "Started from a learned potential's guess instead, DFT relaxes the crystal into another form, with space group C2/m and 14.90 Å³ per atom, which is 41 meV per atom lower, and which the energy above the hull doesn't count."]}, "run_times": {"this_property": ["r²SCAN single point with band energies, 6 runs (7 atoms, 480 k-points): from 8 s (bands at 614 k-points) to 13 s (bands at 797 k-points) on 16 vCPUs (AMD EPYC), summing to 63 s.", "BoltzTraP2, band interpolation and Boltzmann transport, 3 runs (7 atoms, 4 bands): from 12 s (213 irreducible k-points) to 17 s (1,594 irreducible k-points) on 4 vCPUs (AMD EPYC), summing to 41 s.", "Together these used 20 vCPU-minutes."]}}